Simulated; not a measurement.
{"formula": "Ta3Ru4Zn", "space_group": "Pmmm", "property": "plasma frequency and Fermi velocity", "method": {"name": "r²SCAN", "program": "The DFT code and BoltzTraP2 26.3.1", "known_error": "In our tests on 28 metals, its plasma frequencies missed the measured ones by 13% in the median and were mostly too high, most of all in the magnets Fe and FeSn, at 1.7 and 2.6 times the measured."}, "notes": ["BoltzTraP2 interpolated the bands from 738 irreducible k-points. The sums over the Fermi surface are at 300 K, without spin–orbit coupling. The plasma frequency is Drude's, unscreened. All electrons are taken to have one mean free path λ, which isn't calculated. Correlations that make electrons heavier are left out.", "These are the figures of the magnetic order that is given, and can change much with that order."], "caution": "The crystal's structure or ground state is in some doubt; see the notes after the results.", "structure": {"cell": {"a": 3.178, "b": 4.364, "c": 8.725}, "sites": [["Ta", "1a", 0, 0, 0], ["Ta", "2r", 0, 0.5, 0.2614], ["Ru", "1f", 0.5, 0.5, 0], ["Ru", "1h", 0.5, 0.5, 0.5], ["Ru", "2s", 0.5, 0, 0.2475], ["Zn", "1c", 0, 0, 0.5]], "relaxed_in": "r²SCAN", "starting_structure": "a calculated one from the Alexandria database"}, "values": {"plasma_frequency_eV": 3.36, "rms_fermi_velocity_1e5_m_per_s": 4.25, "resistivity_times_mean_free_path_1e-16_ohm_m2": 20.0, "lowest_plasma_frequency_eV": 2.21, "highest_plasma_frequency_eV": 4.19, "resistivity_times_mean_free_path_along_best_axis_1e-16_ohm_m2": 12.6, "resistivity_times_mean_free_path_along_worst_axis_1e-16_ohm_m2": 48.2, "spin_polarisation_of_current_percent": 10}, "ground_state": {"method": "r²SCAN", "program": "dft", "energy_above_hull_meV_per_atom": 34, "magnetic_order": "ferromagnetic", "kind_of_order_is_decided_in_this_method": false}, "notes_on_the_results": {"notes": ["The plasma frequency is 4.19 eV along a, 3.39 along b and 2.21 along c, with a root mean square of 3.36.", "The resistivity times λ is 12.6 × 10⁻¹⁶ Ω m² along a, 20.1 along b and 48.2 along c, with a harmonic mean of 20.0.", "The mean plasma frequency is 2.49 eV for the majority spin and 2.25 eV for the minority spin, which add in squares. In these sums the two spins have 0.19 and 0.18 states per eV and atom, with root-mean-square velocities of 4.40 and 4.08 × 10⁵ m/s. With one relaxation time, the current's spin polarisation is 10%, in favour of the majority spin.", "The remaining notes are on the crystal's structure and ground state.", "The crystal lies 34 meV per atom above another structure of this formula, one built by analogy with a form of Ru₄ZnSi₃, in space group P4/mmm.", "The magnetic order is undecided, since the lowest states are too close to rank with confidence. DFT often gives a metal weak moments that the real one lacks, so this one's may not be real.", "The moments vanish in a run with spin–orbit coupling, so the magnetic order that is given may exist only without it."]}, "run_times": {"this_property": ["r²SCAN single point with band energies, 6 runs (8 atoms, 704 k-points, spin-polarised): from 14 s (bands at 369 k-points) to 36 s (bands at 288 k-points) on 16 vCPUs, summing to 1.9 min.", "BoltzTraP2, band interpolation and Boltzmann transport, 3 runs (8 atoms): from 8 s (20 bands, 288 irreducible k-points) to 13 s (22 bands, 738 irreducible k-points) on 4 vCPUs (AMD EPYC), summing to 30 s.", "Together these used 32 vCPU-minutes."]}}